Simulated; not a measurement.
{"material": "amorphous Hf₅₀Si₃₇La₁₃ oxynitride with 13% N", "family": "amorphous high-κ oxides", "design": {"base": "Hf", "second": "La", "second_percent": 13, "third": "Si", "third_percent": 37, "fourth": null, "fourth_percent": 0, "nitrogen": 13}, "nominal_atomic_percent": {"Hf": 17.75, "La": 4.62, "N": 8.39, "O": 56.12, "Si": 13.14}, "method": "One cell of this glass, which learned potentials quenched from the melt and DFT then relaxed. One cell's values scatter about the glass's. Springs kept the hot anions from pairing. So fast a quench leaves more disorder than a real glass has, and the composition may really crystallise or unmix. VASP then calculated the cells in r²SCAN+rVV10 at one k-point, without spin. A cell counts as relaxed if no force is over 0.15 eV/Å. A learned potential proposes how the ions follow a strain or a field, and directions in which it slides are pinned. That can leave one cell's modulus a fifth too high. The moduli are Voigt's averages, an upper bound. Neighbours are counted within 1.32 times the cation's usual distance to its three nearest anions, and their means are over the cations. The mean bond length averages each kind of bond's median. The formation energy is from the elements' crystals and molecules, whose runs had their own cutoff and k-meshes, with no correction. The electrons' responses are plain r²SCAN's. The spectrum is of independent electrons on a finer mesh, with the empty bands raised by HSE06's shift. Tauc's line is fitted where α is 30,000 to 200,000 per cm, and no gap is given where it ends well below the cells' lowest transitions. The index is at 633 nm, from ε∞ in a finite field, with that spectrum's dispersion.", "check_against_measurements": {"summary": "Against measurements on dense films and bulk glasses of oxides and oxynitrides, this method's mean error, and its root-mean-square error in a change, were: density 1% low and 5% (45 cases); Young's modulus 18% low and 21% (29 cases); index 1% high and 3% (34 cases); dielectric constant κ 3% low and 37% (76 cases); Tauc gap 13% low and 23% (31 cases, and 1 with no value). Over amorphous materials of all sorts, they were 1% high and 2% for 50 bond lengths, and 1% high and 13% for 53 coordination numbers. No formation energy or thermal conductivity was compared.", "properties": {"density": {"bar": "met", "least_change_taken_as_resolved": "12%"}, "Young's modulus": {"bar": "missed, with an error in a change of 21% (23% among films), against a bar of 11% and 64% for predicting no change", "least_change_taken_as_resolved": "26%"}, "refractive index": {"bar": "missed, with an error in a change of 4.1% among films, against a bar of 3.5% and 19% for predicting no change", "least_change_taken_as_resolved": "7%"}, "dielectric constant κ": {"bar": "missed, with an error in a change of 37% (45% among films), against a bar of 15% and 90% for predicting no change", "least_change_taken_as_resolved": "57%"}, "Tauc gap": {"bar": "missed, with an error in a change of 23%, against a bar of 9% and 39% for predicting no change", "least_change_taken_as_resolved": "26%"}, "mean bond length": {"bar": "missed, with an error in a change of 2.7% among films, against a bar of 2% and 22% for predicting no change", "least_change_taken_as_resolved": "4%"}, "mean coordination number": {"bar": "missed, with an error in a change of 13% (15% among films), against a bar of 10% and 69% for predicting no change", "least_change_taken_as_resolved": "17%"}}}, "atoms_in_the_cell": {"Hf": 17, "La": 6, "N": 8, "O": 55, "Si": 12}, "density_g_per_cm3": 6.603, "youngs_modulus_gpa": 130.389, "mean_coordination": 5.8, "mean_bond_length_angstrom": 2.105, "formation_energy_ev_per_atom": -3.223, "bulk_modulus_gpa": 98.926, "shear_modulus_gpa": 50.92, "failures": [], "structure_from_the_learned_potential": {"cubic_cell_side_angstrom": 11.016, "positions_angstrom": {"Hf": [[8.537, 10.817, 10.839], [4.476, 7.511, 2.369], [10.572, 10.402, 2.592], [10.914, 1.973, 10.946], [2.565, 4.837, 7.802], [7.646, 0.435, 3.472], [6.113, 4.394, 7.682], [7.399, 6.752, 9.5], [1.354, 8.251, 4.064], [1.665, 7.969, 8.041], [3.386, 10.393, 6.767], [9.837, 6.0, 7.286], [4.205, 7.056, 9.767], [4.898, 10.325, 3.896], [10.417, 0.038, 5.717], [4.835, 2.189, 1.683], [3.949, 6.928, 5.532]], "La": [[0.369, 6.751, 0.47], [4.859, 1.426, 9.337], [3.441, 2.814, 5.185], [10.077, 3.368, 4.166], [2.576, 10.087, 0.545], [6.642, 9.408, 7.047]], "N": [[9.936, 4.134, 8.244], [6.637, 10.648, 10.069], [8.881, 1.843, 10.577], [5.842, 8.111, 9.038], [7.357, 8.142, 0.218], [8.395, 10.211, 1.871], [5.79, 0.688, 2.754], [5.415, 6.731, 3.959]], "O": [[7.778, 2.459, 3.971], [4.634, 8.978, 5.749], [3.446, 6.823, 7.824], [3.63, 0.418, 5.004], [8.367, 8.046, 8.159], [9.803, 0.881, 3.855], [9.794, 9.785, 9.605], [8.129, 4.449, 10.439], [5.836, 6.144, 6.337], [10.066, 4.984, 5.686], [6.846, 2.856, 8.838], [1.461, 0.291, 2.378], [1.441, 0.56, 10.08], [2.819, 1.199, 7.845], [5.089, 11.004, 7.485], [8.57, 7.623, 2.67], [10.179, 2.058, 6.283], [10.771, 4.099, 10.83], [0.824, 10.854, 7.246], [6.351, 2.577, 0.341], [1.813, 5.359, 1.293], [4.025, 0.791, 0.409], [1.327, 3.452, 6.982], [9.269, 9.54, 4.361], [7.84, 5.576, 7.831], [2.184, 8.26, 5.991], [1.15, 2.291, 4.325], [9.088, 10.277, 7.054], [3.762, 3.518, 0.514], [4.607, 8.708, 0.17], [6.118, 8.817, 2.552], [5.677, 5.592, 9.376], [0.587, 8.649, 2.128], [10.622, 7.312, 4.392], [4.187, 6.206, 0.763], [10.727, 8.244, 7.522], [9.655, 6.293, 9.765], [0.878, 6.051, 7.858], [0.222, 1.956, 8.698], [2.844, 5.252, 9.843], [2.858, 9.522, 8.505], [10.519, 0.171, 0.761], [7.991, 7.327, 5.223], [3.096, 2.306, 2.802], [7.419, 4.921, 4.408], [6.014, 3.293, 5.896], [0.718, 10.101, 4.532], [1.931, 7.775, 10.146], [3.152, 5.108, 5.853], [2.868, 6.964, 3.7], [5.323, 3.448, 3.4], [4.233, 3.647, 7.924], [3.48, 9.253, 2.815], [6.733, 10.491, 4.905], [0.461, 2.587, 1.826]], "Si": [[10.852, 2.995, 7.458], [3.109, 4.943, 0.43], [6.586, 3.494, 4.384], [6.696, 6.299, 4.922], [7.555, 2.882, 10.339], [7.585, 8.676, 1.82], [1.557, 1.851, 2.8], [1.39, 0.78, 8.472], [9.553, 9.158, 8.163], [6.094, 9.101, 10.422], [9.658, 4.635, 9.808], [9.133, 7.931, 4.184]]}}, "structure_relaxed_by_dft": {"cubic_cell_side_angstrom": 10.933, "positions_angstrom": {"Hf": [[8.554, 10.73, 10.671], [4.475, 7.429, 2.365], [10.535, 10.312, 2.454], [0.019, 1.995, 10.823], [2.464, 4.82, 7.792], [7.655, 0.376, 3.472], [6.048, 4.318, 7.675], [7.339, 6.678, 9.419], [1.446, 8.241, 3.92], [1.596, 7.947, 8.001], [3.165, 10.319, 6.579], [9.728, 5.959, 7.218], [4.17, 6.962, 9.765], [4.917, 10.192, 3.874], [10.334, 0.1, 5.553], [4.836, 2.143, 1.752], [3.964, 6.889, 5.527]], "La": [[0.485, 6.585, 0.357], [4.602, 1.497, 9.347], [3.321, 2.786, 5.275], [9.961, 3.41, 4.077], [2.467, 10.072, 0.447], [6.523, 9.503, 7.13]], "N": [[9.827, 4.036, 8.174], [6.647, 10.546, 9.954], [8.867, 1.834, 10.502], [5.764, 8.028, 8.983], [7.284, 8.01, 0.22], [8.406, 10.111, 1.77], [5.812, 0.653, 2.769], [5.443, 6.708, 3.965]], "O": [[7.73, 2.374, 4.039], [4.59, 8.934, 5.696], [3.376, 6.865, 7.813], [3.648, 0.423, 4.967], [8.277, 7.974, 8.038], [9.768, 0.9, 3.651], [9.804, 9.625, 9.461], [8.049, 4.397, 10.389], [5.787, 6.071, 6.331], [10.083, 5.017, 5.615], [6.726, 2.766, 8.825], [1.498, 0.33, 2.311], [1.774, 1.085, 9.994], [2.81, 1.288, 7.593], [4.707, 10.631, 7.763], [8.512, 7.531, 2.657], [9.996, 2.085, 6.142], [10.739, 4.111, 10.722], [0.953, 0.034, 6.775], [6.337, 2.555, 0.442], [1.847, 5.218, 1.396], [4.086, 0.679, 0.519], [1.266, 3.4, 7.036], [9.152, 9.508, 4.282], [7.768, 5.477, 7.763], [2.18, 8.337, 6.002], [1.101, 2.246, 4.321], [9.042, 10.263, 6.966], [3.755, 3.374, 0.414], [4.577, 8.619, 0.22], [6.105, 8.78, 2.539], [5.626, 5.507, 9.348], [0.669, 8.556, 1.984], [10.619, 7.33, 4.285], [4.197, 6.065, 0.817], [10.622, 8.165, 7.3], [9.55, 6.234, 9.68], [0.811, 6.066, 7.973], [0.064, 1.635, 8.53], [2.737, 5.22, 9.85], [2.031, 9.936, 8.579], [10.624, 0.106, 0.568], [8.03, 7.225, 5.236], [3.078, 2.364, 2.828], [7.39, 4.827, 4.477], [5.925, 3.185, 5.924], [0.696, 10.026, 4.337], [2.091, 7.787, 10.044], [3.057, 5.115, 5.878], [2.92, 6.868, 3.719], [5.309, 3.422, 3.406], [4.136, 3.659, 7.924], [3.412, 9.143, 2.83], [6.695, 10.414, 4.935], [0.457, 2.606, 1.81]], "Si": [[10.7, 2.847, 7.416], [3.113, 4.81, 0.482], [6.535, 3.408, 4.429], [6.7, 6.241, 4.942], [7.496, 2.813, 10.3], [7.567, 8.593, 1.782], [1.55, 1.874, 2.79], [1.473, 0.656, 8.35], [9.474, 9.076, 7.999], [6.052, 9.024, 10.359], [9.559, 4.567, 9.721], [9.104, 7.883, 4.151]]}}, "run_times": ["melt and quench on the learned potential PET-MAD-S 1.6 (with VASP's single points, to correct its pressure), 6 runs (96 to 104 atoms): 10,088 to 12,034 s each on 4 vCPUs (AMD EPYC).", "r²SCAN+rVV10 relaxation in VASP, 6 runs (96 to 104 atoms): 587 to 8,199 s each on 16 vCPUs (AMD EPYC, Intel Xeon).", "r²SCAN response to a field in VASP, 4 runs (96 to 104 atoms): 1,869 to 2,822 s each on 16 vCPUs (AMD EPYC).", "r²SCAN+rVV10 force constants in VASP, 4 runs (96 to 104 atoms): 515 to 1,777 s each on 16 vCPUs (AMD EPYC, Intel Xeon).", "r²SCAN+rVV10 elastic constants in VASP, 6 runs (96 to 104 atoms): 830 to 3,437 s each on 16 vCPUs (AMD EPYC, Intel Xeon).", "HSE06 levels in VASP, 4 runs (96 to 104 atoms): 299 to 462 s each on 16 vCPUs (AMD EPYC).", "r²SCAN optical spectrum in VASP, 4 runs (96 to 104 atoms): 870 to 1,578 s each on 16 vCPUs (AMD EPYC)."]}